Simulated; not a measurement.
{"formula": "BiTiNbO6", "space_group": "P1", "property": "second-order optical susceptibility", "method": {"name": "r²SCAN perturbation theory to third order, for the electrons at low frequency with the ions held", "program": "The DFT code, with our own scripts for the figures over directions", "known_error": "In our tests on 17 crystals with gaps over 1.5 eV in r²SCAN, a main entry was typically 15% from the one measured with infrared light and at worst 3 times it, in NaNO₂, and small entries were far rougher."}, "notes": ["The response has local fields but no excitons, and keeps r²SCAN's own gap, which is about 2.9 eV on its k-mesh, though a mesh can miss the band edges.", "d is half of χ⁽²⁾, in Voigt's notation with x along a and y in the plane of a and b. Symmetry, and Kleinman's at low frequency, gives the entries that aren't listed, and all change sign in the inverted crystal.", "A powder's d is Kurtz and Perry's root mean square over orientations, which ignores phase matching. The largest d is a size, without its sign.", "Miller's ratio is the powder's d over the cube of the mean linear susceptibility.", "Where a cation has a lone pair, as Pb, Bi and Sn can, r²SCAN can greatly overstate the polar distortion, as it did in PbTiO₃ and Sn₂P₂S₆.", "The tests that give the known error had no compound of Bi.", "The values leave out spin–orbit coupling.", "The remaining notes are on the crystal's structure and ground state.", "With spin–orbit coupling a gap in r²SCAN is usually too narrow, so it needn't be nearer the real one than the gap without."], "values": {"powder_d_pm_per_V": 2.84, "largest_d_with_pump_and_harmonic_polarised_alike_pm_per_V": 5.94, "light_polarised_for_that_d": "at θ = 62° from z and φ = −29° from x", "d_pm_per_V": {"d31": 2.71, "d11": 2.12, "d32": 1.73, "d22": -1.43, "d16": -1.28, "d14": -1.27, "d33": -0.85, "d23": -0.5, "d12": -0.32, "d13": 0.08}, "refractive_indices_for_light_polarised": {"at θ = 67° from z and φ = −51° from x": 2.284, "at θ = 26° from z and φ = 97° from x": 2.341, "at θ = 78° from z and φ = −146° from x": 2.398}, "miller_ratio_pm_per_V": 0.032}, "structure": {"cell": {"a": 5.286, "b": 6.944, "c": 7.569, "alpha": 67.96, "beta": 69.97, "gamma": 81.75}, "sites": [["Bi", "1a", 0, 0, 0], ["Bi", "1a", 0.4645, 0.9902, 0.5027], ["Ti", "1a", 0.0103, 0.3565, 0.2367], ["Ti", "1a", 0.5243, 0.3655, 0.7208], ["Nb", "1a", 0.4336, 0.5996, 0.2819], ["Nb", "1a", 0.9295, 0.5887, 0.7968], ["O", "1a", 0.0111, 0.849, 0.7804], ["O", "1a", 0.1565, 0.6586, 0.1667], ["O", "1a", 0.1975, 0.3765, 0.9472], ["O", "1a", 0.2458, 0.5778, 0.5661], ["O", "1a", 0.2853, 0.2934, 0.3489], ["O", "1a", 0.4188, 0.1124, 0.739], ["O", "1a", 0.5664, 0.8641, 0.188], ["O", "1a", 0.6477, 0.6586, 0.6898], ["O", "1a", 0.7082, 0.4281, 0.4384], ["O", "1a", 0.7355, 0.5167, 0.0835], ["O", "1a", 0.7966, 0.2865, 0.8293], ["O", "1a", 0.8782, 0.0978, 0.3176]], "relaxed_in": "r²SCAN", "starting_structure": "a calculated one from the Materials Project"}, "ground_state": {"method": "r²SCAN", "program": "dft", "energy_above_hull_meV_per_atom": 10, "magnetic_order": "none"}, "notes_on_the_results": {"notes": ["The remaining notes are on the crystal's structure and ground state.", "Without spin–orbit coupling, a wide gap in r²SCAN of an oxide of Bi is typically within about 10% of the measured edge of absorption."]}, "run_times": {"this_property": ["r²SCAN DFPT Raman tensors and χ⁽²⁾ with their ground state (18 atoms, 60 k-points, further k-points of its own for the field's response): 5.6 min on 16 vCPUs (Intel Xeon)."]}}